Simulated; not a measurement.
{"formula": "Nd4Ni3O8", "space_group": "I4/mmm", "property": "surface energy and band edges", "of": {"face": "(1 0 1)", "terminations": ["NiO, with NiO at 0.48 Å and O at 0.98 Å beneath it as cut", "NiO, with O at 0.50 Å beneath it as cut"]}, "method": {"name": "r²SCAN+U (U = 2.4 eV on Ni) on a slab", "program": "our DFT code", "known_error": "Magnets with a gap are untested, and on ten faces of other crystals ionisation energies were on average 0.8 eV too low in r²SCAN and 0.4 eV off in HSE06, and up to 1.7 and 1.1 too low. No slab in those tests had a U."}, "notes": ["The slab was started in the crystal's magnetic order, and no other was tried at the face.", "The band edges are the crystal's own, and leave out the face's states in the gap, which either side may hold.", "The moments are sizes, for each element's outermost atoms, however deep those lie. Each is within a sphere whose radius is about 0.4 of its atom's shortest bond, so a change in that bond at the face changes the value by that alone.", "The slab's two sides differ, so its energy and stress are their means, and any pair of numbers is in the order of the terminations.", "In the slab's middle, the orbitals that have a U started from the crystal's own filling. Near its faces they went on from a thinner slab's, which had started from that too. The free atoms were slightly shaken. The outer ions' other fillings weren't searched, and one may lie lower.", "The band edges leave out the 4f levels of Nd, which may really lie in the gap and set the ionisation energy or the affinity.", "The slab is bare and stoichiometric. A learned potential (PET-OMat) chose its cut and starting positions, from which r²SCAN+U relaxed it, with its middle held. A reconstruction may have been missed.", "The remaining notes are on the crystal's structure and ground state.", "Nd is calculated as trivalent, with its 4f electrons held in the core, so their moment and levels are left out. Its PAW file is pslibrary's, regenerated with an added f projector that was set by agreement with VASP.", "In our tests on oxides, the gap in r²SCAN with a U missed measured ones by 0.5 eV on average, and was about as often too wide as too narrow.", "r²SCAN+U can choose the wrong magnetic order, or give one to a crystal that really has none."], "caution": "The crystal's structure or ground state is in some doubt; see the notes after the results.", "structure": {"cell": {"a": 3.981, "c": 25.025}, "sites": [["Nd", "4e", 0, 0, 0.2987], ["Nd", "4e", 0, 0, 0.4337], ["Ni", "2a", 0, 0, 0], ["Ni", "4e", 0, 0, 0.1192], ["O", "4c", 0, 0.5, 0], ["O", "4d", 0, 0.5, 0.25], ["O", "8g", 0, 0.5, 0.1255]], "relaxed_in": "r²SCAN+U (U = 2.4 eV on Ni)", "starting_structure": "a measured one from the Crystallography Open Database", "slab": {"atoms": 150, "thickness_A": 19.7, "surface_cell": {"a": 7.96, "b": 12.83, "gamma": 98.9}}}, "values": {"mean_surface_energy_J_per_m2": 1.29, "ionisation_energy_eV": [4.31, 4.32], "electron_affinity_eV": [3.32, 3.32], "filled_surface_states_above_valence_top_eV": 0.65, "mean_tensile_surface_stress_averaged_over_directions_N_per_m": 1.4, "outer_atoms_move_out_from_slab_middle_A": [{"O": -0.21, "Ni": -0.13}, {"O": -0.21, "Ni": -0.12}], "moment_within_spheres_of_topmost_atoms_μB": [{"Ni": 1.38}, {"Ni": 0.92}], "their_moment_within_spheres_in_the_crystal_μB": [{"Ni": 1.38}, {"Ni": 1.24}]}, "ground_state": {"method": "r²SCAN+U", "program": "our DFT code", "energy_above_hull_meV_per_atom": 134, "magnetic_order_without_4f_moments": "antiferromagnetic"}, "notes_on_the_results": {"notes": ["A calculation of the band edges in HSE06 failed.", "The cut breaks 15.9 Nd–O (2.33 to 2.75 Å) and 5.9 Ni–O (1.99 to 2.00 Å) bonds per nm², besides 7.9 Nd–Ni (3.11 Å) contacts, for the two new faces together.", "Another cut of this face gives 1.26 J/m², as the mean of its two sides.", "Another cut of this face gives 1.35 J/m².", "The remaining notes are on the crystal's structure and ground state.", "The lowest calculated mixture of competing phases rests on the fitted energy of Ni, with which that metal's compounds are usually off by 0.1 eV for each of its atoms, and seldom by over 0.3. Alloys and other metal-rich compounds of Ni are left out in r²SCAN+U, and one of them might lower the mixture."]}, "run_times": {"this_property": ["The learned potential PET-OMat, first guess at the structure, which DFT may not use (30 atoms): 10 s on 4 vCPUs (Intel Xeon).", "The learned potential PET-OMat, screening and relaxations of candidate slabs, 6 runs: from 9 s (at most 96 atoms) to 3.7 min (at most 200 atoms, 5 faces) on 16 vCPUs, summing to 13 min.", "Our DFT code, r²SCAN+U single point, 30 runs (spin-polarised): from 25 s (30 atoms, 75 k-points) to 35 min (180 atoms, 8 k-points, cell with vacuum) on 16 vCPUs, summing to 3.8 h.", "Our DFT code, r²SCAN+U single point, 3 runs (spin-polarised, cell with vacuum): from 33 min (150 atoms, 35 k-points) to 3.0 h (180 atoms, 28 k-points) on 32 vCPUs (AMD EPYC), summing to 4.1 h.", "Our DFT code, r²SCAN+U relaxation in a fixed cell, 13 runs (spin-polarised): from 90 s (30 atoms, 75 k-points, 7 steps) to 31 min (120 atoms, 6 k-points, cell with vacuum, 10 steps) on 16 vCPUs, summing to 2.1 h.", "Our DFT code, r²SCAN+U relaxation in a fixed cell, 2 runs (180 atoms, 6 k-points, spin-polarised, cell with vacuum): 8.9 min (7 steps) and 16 min (10 steps) on 32 vCPUs (AMD EPYC).", "Our DFT code, r²SCAN+U single point with band energies, 7 runs (spin-polarised): from 17 s (30 atoms, 60 k-points, bands at 1 k-point) to 29 min (180 atoms, 8 k-points, bands at 17 k-points, cell with vacuum) on 16 vCPUs (AMD EPYC), summing to 2.0 h.", "Our DFT code, r²SCAN+U single point with band energies (30 atoms, 20 k-points, bands at 1 k-point, spin-polarised): 35 s on 4 vCPUs (AMD EPYC).", "Our DFT code, HSE06 single point with band energies (30 atoms, 20 k-points, bands at 2 k-points, spin-polarised): 13 min on 16 vCPUs (AMD EPYC).", "Our DFT code, HSE06 single point, with its SCF unconverged, 10 runs (spin-polarised, cell with vacuum): from 28 min to 2.8 h (both of those: 90 atoms, 6 k-points) on 32 vCPUs, summing to 9.7 h.", "Our DFT code, HSE06 single point (30 atoms, 9 k-points, spin-polarised, cell with vacuum): 16 min on 16 vCPUs (AMD EPYC).", "Together these used 592 vCPU-hours.", "These runs were for 8 cuts of its faces together."]}}